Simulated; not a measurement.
{"formula": "Li2MnI5", "space_group": "Cm", "property": "refractive index and optical absorption", "method": {"name": "r²SCAN+U+rVV10 by independent particles, moved to HSE06's gap, without excitons, local fields, phonons or spin–orbit coupling", "program": "dft", "known_error": "In our test on PbTe, whose gap spin–orbit coupling nearly closes, this method falsely made it a solar cell of 28% efficiency."}, "notes": ["Spin–orbit coupling, which is left out, may change the gap and this spectrum.", "HSE06 can hold up moments and open a false gap in a compound that is really a metal, as many with one d electron or a mixed valence are.", "The onsets share the error of HSE06's gap. We have no test on such magnets, and in our tests on 44 magnetic insulators of 3d metals HSE06 missed the measured gap by 0.7 eV on average.", "The remaining notes are on the crystal's structure and ground state.", "In our tests on five chlorides and bromides, the gap in r²SCAN with a U was up to 1.5 eV too narrow.", "With spin–orbit coupling a gap in r²SCAN+U+rVV10 is usually too narrow, so it needn't be nearer the real one than the gap without.", "r²SCAN+U+rVV10 can choose the wrong magnetic order, or give one to a crystal that really has none."], "caution": "Some of these results are doubtful; see the notes after them.", "structure": {"cell": {"a": 11.365, "b": 9.051, "c": 6.687, "beta": 127.42}, "sites": [["Li", "4b", 0, 0.2087, 0], ["Mn", "2a", 0.1983, 0, 0.8025], ["I", "2a", 0.1909, 0, 0.374], ["I", "2a", 0.4976, 0, 0.1609], ["I", "2a", 0.906, 0, 0.5978], ["I", "4b", 0.2027, 0.2956, 0.8733]], "relaxed_in": "r²SCAN+U+rVV10 (U = 1.7 eV on Mn)", "starting_structure": "a calculated one from the Alexandria database"}, "values": {"refractive_index_at_long_wavelengths": 2.78, "electronic_permittivity": 7.74, "refractive_index_at_589_nm": 1.56, "refractive_index_at_589_nm_by_polarisation": {"at 8° from b": 1.44, "nearly perpendicular to the bc plane": 1.48, "along c": 1.96}, "birefringence_at_long_wavelengths": 1.256, "birefringence_at_589_nm": 0.524, "abbe_number": null, "onset_of_direct_absorption_at_1_per_μm_eV": 0.78, "onset_above_band_gap_eV": 0.2, "onset_of_direct_absorption_at_10_per_μm_eV": 0.93, "direct_absorption_at_589_nm_per_μm": 14, "efficiency_of_an_ideal_solar_cell_0.5_μm_thick_by_direct_absorption_percent": 16.2}, "ground_state": {"method": "r²SCAN+U+rVV10", "program": "dft", "energy_above_hull_meV_per_atom": 100, "magnetic_order": "antiferromagnetic", "kind_of_order_is_decided_in_this_method": false}, "notes_on_the_results": {"notes": ["Spin–orbit coupling takes much of r²SCAN+U+rVV10's gap, so this spectrum, which lacks it, may be far from the real one.", "Every transition is moved up by 0.48 eV, which makes the least direct gap 0.65 eV, as in HSE06. The band gap in HSE06 is 0.58 eV, and without phonons nothing is absorbed between the two.", "The transition across r²SCAN+U+rVV10's least direct gap is forbidden or nearly so: its Kane energy 2|p|²/m is under 0.01 eV. No transition at that point up to 3.0 eV higher has a mean Kane energy of 1 eV.", "Some polarisation reaches 1 per μm at 0.76 eV, and at 0.93 eV all of them do, a spread of 0.17 eV. The first polarisation lies nearly perpendicular to the bc plane and the last at 9° from c, 90° apart.", "Up to 8 eV, the mean ε₂, smoothed by 0.1 eV, has peaks of 9.1 at 1.1 eV, 2.7 at 4.3 eV and 6.9 at 7.3 eV.", "Light of 589 nm lies above the direct gap, so the index there is the real part of a complex one, which we haven't tested and which can change fast with the wavelength. The mean index rises by 0.1141 from 656 to 486 nm, for an Abbe number of 4.9, which doesn't count, since the crystal absorbs at or near those wavelengths.", "Sunlight (AM1.5G) offers 63.2 mA/cm² above the band gap of 0.58 eV, of which a film 500 nm thick on a mirror, with no reflection at its front, absorbs 56.6 by direct transitions. With only the radiative loss of a perfect absorber with that gap, a film's efficiency would be 16.2%. That is as uncertain as the absorption near the edge.", "The shift exceeds the gap that it corrects, so the strength of the absorption near the edge is uncertain. Where that absorption is strong, the index is uncertain too, even at long wavelengths. In a magnet one shift for all transitions is crude, and those within an ion's own shell, which colour many such crystals, are missing. If p, d or f levels of I form a band edge, spin–orbit coupling mixes them, which can brighten a weak or forbidden transition, though not one that parity forbids, and can shrink the spread between polarisations.", "The remaining notes are on the crystal's structure and ground state.", "The magnetic order is undecided, since the lowest states are too close to rank with confidence."]}, "run_times": {"this_property": ["HSE06 single point with band energies, 3 runs (16 atoms, 18 k-points, spin-polarised): from 95 s (bands at 7 k-points) to 1.9 min (bands at 9 k-points) on 32 vCPUs (Intel Xeon), summing to 5.1 min.", "PBEsol+U single point, 2 runs (16 atoms, 6 k-points, spin-polarised): 11 to 16 s each on 4 vCPUs (Intel Xeon).", "PBEsol+U search for the lowest filling of the orbitals (16 atoms, 6 k-points, spin-polarised, light settings): 47 s on 4 vCPUs (Intel Xeon).", "r²SCAN+U+rVV10 single point with independent-particle optics (16 atoms, 180 k-points, 210 bands, k·p interpolation between the k-points, spin-polarised): 9.3 min on 16 vCPUs (Intel Xeon).", "r²SCAN+U+rVV10 single point with independent-particle optics (16 atoms, 180 k-points, 1 k-point for the optics, 32 empty bands, spin-polarised): 4.3 min on 16 vCPUs (Intel Xeon).", "Together these used 6.4 vCPU-hours."]}}